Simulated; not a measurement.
{"formula": "La6Ge3TeSe2", "space_group": "C2/m", "property": "band gap", "method": {"name": "HSE06, without phonons or spin–orbit coupling, but for the values that name the coupling", "program": "dft", "known_error": "In our tests HSE06 closed several narrow gaps, of up to 0.3 eV, and an optical one of 0.75 eV. A zero can also be false where the real crystal has a lower symmetry."}, "notes": ["The calculation keeps the crystal's symmetry, so it could miss a gap that needs orbitals or charges to order, or atoms to pair."], "caution": "The crystal's structure or ground state is in some doubt; see the notes after the results.", "structure": {"cell": {"a": 19.325, "b": 4.419, "c": 8.881, "beta": 103.57}, "sites": [["La", "4i", 0.1645, 0, 0.0895], ["La", "4i", 0.173, 0, 0.5793], ["La", "4i", 0.4983, 0, 0.7661], ["Ge", "2a", 0, 0, 0], ["Ge", "4i", 0.3343, 0, 0.6682], ["Te", "2c", 0, 0, 0.5], ["Se", "4i", 0.3324, 0, 0.1654]], "relaxed_in": "r²SCAN+rVV10", "starting_structure": "a calculated one from the Alexandria database"}, "values": {"band_gap_eV": 0.0, "band_gap_with_spin_orbit_eV": 0.0}, "ground_state": {"method": "r²SCAN+rVV10", "program": "dft", "energy_above_hull_meV_per_atom": 18, "band_gap_eV": 0.0, "band_gap_with_spin_orbit_eV": 0.0, "magnetic_order": "none"}, "notes_on_the_results": {"notes": ["The valence and conduction bands overlap, by at least 0.27 eV.", "When HSE06 is made self-consistent with spin–orbit coupling, any gap is still under 0.05 eV.", "The remaining notes are on the crystal's structure and ground state.", "The ground state's bands, in r²SCAN+rVV10, touch or overlap only slightly, and that functional can close a real gap."]}, "run_times": {"this_property": ["HSE06 single point with band energies (12 atoms, 36 k-points, bands at 9 k-points): 55 s on 16 vCPUs (AMD EPYC).", "HSE06+SOC single point with band energies (12 atoms, 36 k-points, bands at 3 k-points): 3.5 min on 32 vCPUs (AMD EPYC).", "Together these used 2.1 vCPU-hours."]}}